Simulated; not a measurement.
{"series": "Core levels of the products of the adsorption of the compounds SiX4 on bare Co(0001)", "what_changes": "the ligands", "about": "These values are gathered from the members' own records, and the series may have further members that aren't given here. A pair of members is compared in the methods that have both. The methods disagree on it if two put it in opposite orders, each by more than any stated margin, and it's otherwise too close to tell if one is within that margin. Signs are counted likewise. A percentage is null where the mean size is within the margin. Agreement between methods doesn't show that they're right.", "quantities": [{"quantity": "Si 2p3/2 binding energy from the Fermi level, in eV", "methods_and_checks": ["Plane-wave PAW DFT in VASP 6.6.1, as the difference of total energies with and without a core hole, corrected on a surface for the hole's periodic images. Each functional takes the same structure, which r²SCAN+rVV10 in our DFT code relaxed, mostly from a learned potential's proposal. Each element's binding energies are tied to one measured line, so the functionals' agreement on their size shows little, and it's their changes between members that test them. The runs have a frozen core, and on our test molecules r²SCAN's 2p shifts of Al, Si, P and S were on average 6 to 7% larger than all-electron PySCF's, by up to 0.6 eV, and some metals' were off by as large a share or more. A small shift whose initial- and final-state parts nearly cancel can be off by a larger one. A member with unlike atoms of an element gives the sort that its note names. Unless the quantity names an element, that atom can be of another element from one member to the next, as the one that binds comes first. Outside metals each face has its own zero, its vacuum level, so a change of binding energy between faces includes that of their potentials, and spectra wouldn't show it as it stands. Members can differ in their site and coverage, and their own records have the known errors."], "members": [{"member": "SiH4", "note": "2p3/2 of Si in SiH3, bonded to 3 H, and to 3 Co of the surface; its sort is unchecked against measurements", "r²SCAN": 99.66, "RPBE": 99.73, "PBEsol": 99.76}, {"member": "SiCl4", "note": "2p3/2 of Si in Cl2Si, bonded to 2 Cl, and to 2 Co of the surface; its sort is unchecked against measurements", "r²SCAN": 100.44, "RPBE": 100.47, "PBEsol": 100.54}, {"member": "SiBr4", "note": "2p3/2 of Si in BrSi, bonded to Br, and to 4 Co of the surface; its sort is unchecked against measurements", "r²SCAN": 99.5, "RPBE": 99.61, "PBEsol": 99.76}, {"member": "SiI4", "note": "2p3/2 of Si, bonded to 3 Co of the surface; its sort is unchecked against measurements", "r²SCAN": 98.91, "RPBE": 99.06, "PBEsol": 99.22}], "agreement": {"margin": 0.1, "all methods": {"on_each_member's_sign": {"agree": 4, "disagree": 0}, "on_each_pair's_order": {"agree": 5, "disagree": 0, "too_close_to_tell": 1}}, "RPBE against r²SCAN": {"on_each_member's_sign": {"agree": 4, "disagree": 0}, "on_each_pair's_order": {"agree": 6, "disagree": 0}, "mean_difference": 0.09, "mean_absolute_difference_as_percent_of_the_mean_size": 0.1, "mean_absolute_difference_in_changes_between_members_as_percent_of_their_mean_size": 8.4}, "PBEsol against r²SCAN": {"on_each_member's_sign": {"agree": 4, "disagree": 0}, "on_each_pair's_order": {"agree": 5, "disagree": 0, "too_close_to_tell": 1}, "mean_difference": 0.193, "mean_absolute_difference_as_percent_of_the_mean_size": 0.2, "mean_absolute_difference_in_changes_between_members_as_percent_of_their_mean_size": 16.6}}}, {"quantity": "shift of the named atom's line from the free molecule's, in eV", "methods_and_checks": ["Plane-wave PAW DFT in VASP 6.6.1, as the difference of total energies with and without a core hole, corrected on a surface for the hole's periodic images. Each functional takes the same structure, which r²SCAN+rVV10 in our DFT code relaxed, mostly from a learned potential's proposal. Each element's binding energies are tied to one measured line, so the functionals' agreement on their size shows little, and it's their changes between members that test them. The runs have a frozen core, and on our test molecules r²SCAN's 2p shifts of Al, Si, P and S were on average 6 to 7% larger than all-electron PySCF's, by up to 0.6 eV, and some metals' were off by as large a share or more. A small shift whose initial- and final-state parts nearly cancel can be off by a larger one. A member with unlike atoms of an element gives the sort that its note names. Unless the quantity names an element, that atom can be of another element from one member to the next, as the one that binds comes first. Outside metals each face has its own zero, its vacuum level, so a change of binding energy between faces includes that of their potentials, and spectra wouldn't show it as it stands. Members can differ in their site and coverage, and their own records have the known errors."], "members": [{"member": "SiH4", "note": "2p3/2 of Si in SiH3, bonded to 3 H, and to 3 Co of the surface; counted from free SiH4's Si bonded to 4 H; its sort is unchecked against measurements", "r²SCAN": -2.43, "RPBE": -2.59, "PBEsol": -2.24}, {"member": "SiCl4", "note": "2p3/2 of Si in Cl2Si, bonded to 2 Cl, and to 2 Co of the surface; counted from free SiCl4's Si bonded to 4 Cl; its sort is unchecked against measurements", "r²SCAN": -4.75, "RPBE": -4.66, "PBEsol": -4.34}, {"member": "SiBr4", "note": "2p3/2 of Si in BrSi, bonded to Br, and to 4 Co of the surface; counted from free SiBr4's Si bonded to 4 Br; its sort is unchecked against measurements", "r²SCAN": -5.14, "RPBE": -4.93, "PBEsol": -4.61}, {"member": "SiI4", "note": "2p3/2 of Si, bonded to 3 Co of the surface; counted from free SiI4's Si bonded to 4 I; its sort is unchecked against measurements", "r²SCAN": -4.87, "RPBE": -4.67, "PBEsol": -4.39}], "agreement": {"margin": 0.1, "all methods": {"on_each_member's_sign": {"agree": 4, "disagree": 0}, "on_each_pair's_order": {"agree": 5, "disagree": 0, "too_close_to_tell": 1}}, "RPBE against r²SCAN": {"on_each_member's_sign": {"agree": 4, "disagree": 0}, "on_each_pair's_order": {"agree": 5, "disagree": 0, "too_close_to_tell": 1}, "mean_difference": 0.085, "mean_absolute_difference_as_percent_of_the_mean_size": 3.8, "mean_absolute_difference_in_changes_between_members_as_percent_of_their_mean_size": 14.8}, "PBEsol against r²SCAN": {"on_each_member's_sign": {"agree": 4, "disagree": 0}, "on_each_pair's_order": {"agree": 5, "disagree": 0, "too_close_to_tell": 1}, "mean_difference": 0.402, "mean_absolute_difference_as_percent_of_the_mean_size": 9.4, "mean_absolute_difference_in_changes_between_members_as_percent_of_their_mean_size": 13.2}}}, {"quantity": "shift from the substrate's own line, of a surface atom that the species has changed, in eV", "methods_and_checks": ["Plane-wave PAW DFT in VASP 6.6.1, as the difference of total energies with and without a core hole, corrected on a surface for the hole's periodic images. Each functional takes the same structure, which r²SCAN+rVV10 in our DFT code relaxed, mostly from a learned potential's proposal. Each element's binding energies are tied to one measured line, so the functionals' agreement on their size shows little, and it's their changes between members that test them. The runs have a frozen core, and on our test molecules r²SCAN's 2p shifts of Al, Si, P and S were on average 6 to 7% larger than all-electron PySCF's, by up to 0.6 eV, and some metals' were off by as large a share or more. A small shift whose initial- and final-state parts nearly cancel can be off by a larger one. A member with unlike atoms of an element gives the sort that its note names. Unless the quantity names an element, that atom can be of another element from one member to the next, as the one that binds comes first. Outside metals each face has its own zero, its vacuum level, so a change of binding energy between faces includes that of their potentials, and spectra wouldn't show it as it stands. Members can differ in their site and coverage, and their own records have the known errors."], "members": [{"member": "SiH4", "note": "2p3/2 of surface Co bonded to H and 9 Co, and to Si of the species; its own record has a doubt; its sort is unchecked against measurements", "r²SCAN": 0.04, "RPBE": 0.02, "PBEsol": 0.0}, {"member": "SiCl4", "note": "2p3/2 of surface Co bonded to 9 Co, and to Si of the species; its own record has a doubt; its sort is unchecked against measurements", "r²SCAN": 0.02, "RPBE": 0.03, "PBEsol": 0.0}, {"member": "SiBr4", "note": "2p3/2 of surface Co bonded to 9 Co, and to Si of the species; its own record has a doubt; its sort is unchecked against measurements", "r²SCAN": 0.0, "RPBE": -0.02, "PBEsol": -0.05}, {"member": "SiI4", "note": "2p3/2 of surface Co bonded to 9 Co, and to Si of the species; its own record has a doubt; its sort is unchecked against measurements", "r²SCAN": -0.05, "RPBE": -0.11, "PBEsol": -0.13}], "agreement": {"margin": 0.1, "all methods": {"on_each_member's_sign": {"agree": 0, "disagree": 0, "too_close_to_tell": 4}, "on_each_pair's_order": {"agree": 0, "disagree": 0, "too_close_to_tell": 6}}, "RPBE against r²SCAN": {"on_each_member's_sign": {"agree": 0, "disagree": 0, "too_close_to_tell": 4}, "on_each_pair's_order": {"agree": 0, "disagree": 0, "too_close_to_tell": 6}, "mean_difference": -0.0225, "mean_absolute_difference_as_percent_of_the_mean_size": null, "mean_absolute_difference_in_changes_between_members_as_percent_of_their_mean_size": null}, "PBEsol against r²SCAN": {"on_each_member's_sign": {"agree": 0, "disagree": 0, "too_close_to_tell": 4}, "on_each_pair's_order": {"agree": 0, "disagree": 0, "too_close_to_tell": 6}, "mean_difference": -0.0475, "mean_absolute_difference_as_percent_of_the_mean_size": null, "mean_absolute_difference_in_changes_between_members_as_percent_of_their_mean_size": null}}}]}